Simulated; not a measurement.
{"formula": "CrTiO4", "space_group": "C2/m", "property": "effective masses", "method": {"name": "r²SCAN+U without spin–orbit coupling or phonons, as the bare bands' conductivity masses, averaged over each edge's carriers at 300 K", "program": "The DFT code and BoltzTraP2 26.3.1"}, "notes": ["A carrier's mass is the harmonic mean over directions.", "The distance to the next band is the least at one k-point, among the states within 0.1 eV of the edge.", "A density-of-states mass is that of one band with both spins which would hold as many carriers.", "The moments are held in their order, which a real crystal may have lost at 300 K. Another order, even of nearly the same energy, can halve or double a heavy mass.", "Values are capped at 50 mₑ. A heavier mass is only rough, and the interpolation's noise can make it far too light.", "These masses can depend strongly on the U, and with the same U two codes differed by a quarter in one of our tests. Real carriers in such a crystal may hop as small polarons, which are left out.", "Coordinates of k are in the reciprocal axes of the conventional cell.", "The remaining notes are on the crystal's structure and ground state.", "r²SCAN+U can choose the wrong magnetic order, or give one to a crystal that really has none."], "caution": "Some of these results are doubtful; see the notes after them.", "structure": {"cell": {"a": 12.256, "b": 3.677, "c": 6.397, "beta": 107.14}, "sites": [["Cr", "4i", 0.1987, 0, 0.2948], ["Ti", "4i", 0.0983, 0, 0.7097], ["O", "4i", 0.0584, 0, 0.3723], ["O", "4i", 0.1348, 0, 0.0194], ["O", "4i", 0.2626, 0, 0.6417], ["O", "4i", 0.3566, 0, 0.2764]], "relaxed_in": "r²SCAN+U (U = 1 eV on Cr and 1.4 eV on Ti)", "starting_structure": "a calculated one from the Alexandria database"}, "values": {"electron_mass_mₑ": 4.5, "electron_masses_by_direction_mₑ": {"along b": 1.6, "at 2° from c": 36, "at 2° from the normal to the bc plane": "over 50"}, "electron_density_of_states_mass_mₑ": 9.0, "effective_density_of_conduction_states_at_300_K_per_cm3": 6.8e+20, "conduction_bottom_at": "near k = (0, 0.24, 0)", "distance_to_the_next_conduction_band_of_its_spin_eV": 0.01, "distance_to_the_conduction_bottom_of_the_other_spin_eV": 1.59, "hole_mass_mₑ": 4.6, "hole_masses_by_direction_mₑ": {"along b": 3.6, "at 2° from the normal to the bc plane": 3.6, "at 2° from c": 11}, "hole_density_of_states_mass_mₑ": 3.7, "effective_density_of_valence_states_at_300_K_per_cm3": 1.8e+20, "valence_top_at": "zone-boundary point k = (0, 0, 0.5)", "distance_to_the_next_valence_band_of_its_spin_eV": 0.33, "distance_to_the_valence_top_of_the_other_spin_eV": 1.38}, "ground_state": {"method": "r²SCAN+U", "program": "dft", "energy_above_hull_meV_per_atom": 85, "magnetic_order": "ferromagnetic"}, "notes_on_the_results": {"notes": ["Electrons, whose edge lies at a point near k = (0, 0.24, 0): 1.60 mₑ along b, 35.8 at 2° from c and 53 at 2° from the normal to the bc plane, with a harmonic mean of 4.46. Their density-of-states mass, that of one band with both spins which would hold as many carriers as all their valleys do, is 9.03 mₑ. At the edge's own wavevector, the next band of its spin lies 0.16 eV higher. Among the states within 0.1 eV of the edge, that vertical distance falls to about 0.01 eV. The other spin's edge lies about 1.59 eV higher.", "The gap of these bands, 0.54 eV, is well under HSE06's, 2.08, but HSE06 can overstate the gaps of such compounds, so either may be the nearer.", "The real crystal may be a metal, without these band edges.", "The remaining notes are on the crystal's structure and ground state.", "Another structure of this formula, one from Alexandria in space group P2_1/c, lies 35 meV per atom below the crystal.", "In our tests on oxides of tetravalent or pentavalent Cr, so narrow a gap in r²SCAN with a U was typically a quarter of HSE06's. So it may be several times too narrow, though the only one that we could set against measurement was too wide."], "on_the_method": {"known_error": "We have no test on magnets or on bands as narrow as its electrons' and holes', whose masses depend strongly on the functional and the U, and whose real carriers often hop as small polarons."}}, "run_times": {"this_property": ["r²SCAN+U single point with band energies, 6 runs (12 atoms, 288 k-points, spin-polarised): from 13 s to 30 s (both of those: bands at 320 k-points) on 16 vCPUs, summing to 2.3 min.", "BoltzTraP2, band interpolation and Boltzmann transport (12 atoms, 4 bands, 644 irreducible k-points): 11 s on 4 vCPUs (AMD EPYC).", "Together these used 37 vCPU-minutes."]}}